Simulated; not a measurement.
{"material": "amorphous Ba₀.₇Al₀.₃O₁.₁₅ on 4H-SiC", "family": "amorphous insulators on GaN and silicon carbide", "design": {"channel": "4H-SiC", "host": "Ba", "guest": "Al", "share": 0.3, "nitrogen": 0}, "what": "one periodic stack of amorphous Ba₀.₇Al₀.₃O₁.₁₅ and 4H-SiC(0001), with two interfaces", "formula": "Al12Ba28C120H24O58Si120", "method": "Quenched from the melt with the learned potential PET-MAD, and partly relaxed in r²SCAN with the channel's inner planes held. The barriers use this stack's line-up, HSE06 edges for the channel, and dielectric-dependent PBE0 edges for the vibrating glass. The channel is two mirrored halves, whose backs are capped with hydrogen and face each other across a gap.", "check_against_measurements": {"summary": "Barriers for holes were compared with 18 photoemission values from three groups, mostly of simple oxides on GaN. A change of insulator within one group's values was 0.63 eV off, against 1.03 eV for predicting no change, but among the metal oxides alone it was hardly better than predicting no change. Barriers for electrons failed the same check (1.6 eV off, no better than no change), and oxynitrides, the interface's own dipole and the other properties are unchecked.", "properties": {"barrier for holes": {"bar": "missed, with an error in a change of 0.63 eV, where 0.5 was allowed and predicting no change gives 1.03", "least_change_taken_as_resolved": "0.65 eV"}}, "failed": {"barrier for electrons": "an error in a change of 1.63 eV, against a bar of 0.50 and 1.60 for predicting no change"}}, "known_limit": "Against 12 measured cases on GaN and SiC, ten of this method's conduction edges were within about 0.8 eV, as often high as low. MgO's was about 3 eV too low, and that of an oxide of Al and Ti 1.5 eV too high. So a change in the barrier for electrons between insulators was no better than predicting none.", "caveats": ["By our own rule, a cell is partly crystallised if its cations' strongest Bragg peak is over half a perfect crystal's. Glassy ones have 0.15 to 0.4 of it, and some lie between.", "The hybrid's gaps of these glasses can miss those of real films by about 2 eV either way. Silica's is 9.9 eV against a measured 8.9 (Afanas'ev and Stesmans, 2000), and MgO's barriers on GaN are 2.3 eV for holes and 0.1 for electrons, against a measured 1.2 and 2.8 (Supardan and colleagues, 2019)."], "quench_ps": 13.8, "partly_crystallised": false, "strongest_bragg_peak_of_the_cations": 0.342, "barriers_ev": {"electrons": -0.358, "holes": 1.947}, "r2scan_gap_at_one_k_point_ev": 1.801, "largest_force_left_ev_angstrom": 0.101, "structure_from_learned_potential": {"lattice_angstrom": [[9.228, 5.328, 0.0], [-9.228, 5.328, 0.0], [0.0, 0.0, 50.564]], "sites_fractional": [["Si", 0.9999, 0.5025, 0.5412], ["Si", 0.1671, 0.8351, 0.5417], ["Si", 0.9998, 0.0003, 0.5425], ["Si", 0.1671, 0.3412, 0.5426], ["Si", 0.333, 0.6694, 0.5413], ["Si", 0.3332, 0.1706, 0.5441], ["Si", 0.4985, 0.501, 0.5413], ["Si", 0.663, 0.8318, 0.5427], ["Si", 0.502, 0.0025, 0.5438], ["Si", 0.6669, 0.3343, 0.5421], ["Si", 0.8321, 0.6668, 0.5424], ["Si", 0.8353, 0.1713, 0.5417], ["C", 0.1666, 0.6685, 0.5296], ["C", 0.3344, 0.0031, 0.5308], ["C", 0.1657, 0.1695, 0.5308], ["C", 0.3341, 0.5033, 0.5289], ["C", 0.5002, 0.8359, 0.5296], ["C", 0.5002, 0.3344, 0.5303], ["C", 0.6668, 0.668, 0.5297], ["C", 0.8319, 0.0005, 0.5311], ["C", 0.667, 0.1682, 0.5297], ["C", 0.8324, 0.5015, 0.5295], ["C", 0.9993, 0.834, 0.5295], ["C", 1.0, 0.3364, 0.5289], ["Si", 0.1667, 0.6669, 0.4921], ["Si", 0.3337, 0.0008, 0.4929], ["Si", 0.1666, 0.167, 0.4929], ["Si", 0.3334, 0.5004, 0.492], ["Si", 0.5002, 0.8339, 0.4924], ["Si", 0.4998, 0.3331, 0.4925], ["Si", 0.6667, 0.667, 0.4923], ["Si", 0.8329, 0.9999, 0.4927], ["Si", 0.6664, 0.1668, 0.4924], ["Si", 0.8329, 0.5001, 0.4922], ["Si", 0.9999, 0.8336, 0.4922], ["Si", 0.9999, 0.3337, 0.492], ["C", 0.1667, 0.5, 0.4798], ["C", 0.3333, 0.8333, 0.4798], ["C", 0.1667, 1.0, 0.4798], ["C", 0.3333, 0.3333, 0.4798], ["C", 0.5, 0.6667, 0.4798], ["C", 0.5, 0.1667, 0.4798], ["C", 0.6667, 0.5, 0.4798], ["C", 0.8333, 0.8333, 0.4798], ["C", 0.6667, 1.0, 0.4798], ["C", 0.8333, 0.3333, 0.4798], ["C", 0.0, 0.6667, 0.4798], ["C", 0.0, 0.1667, 0.4798], ["Si", 0.1667, 0.5, 0.4424], ["Si", 0.3333, 0.8333, 0.4424], ["Si", 0.1667, 1.0, 0.4424], ["Si", 0.3333, 0.3333, 0.4424], ["Si", 0.5, 0.6667, 0.4424], ["Si", 0.5, 0.1667, 0.4424], ["Si", 0.6667, 0.5, 0.4424], ["Si", 0.8333, 0.8333, 0.4424], ["Si", 0.6667, 1.0, 0.4424], ["Si", 0.8333, 0.3333, 0.4424], ["Si", 0.0, 0.6667, 0.4424], ["Si", 0.0, 0.1667, 0.4424], ["C", 0.1667, 0.6667, 0.4299], ["C", 0.3333, 0.0, 0.4299], ["C", 0.1667, 0.1667, 0.4299], ["C", 0.3333, 0.5, 0.4299], ["C", 0.5, 0.8333, 0.4299], ["C", 0.5, 0.3333, 0.4299], ["C", 0.6667, 0.6667, 0.4299], ["C", 0.8333, 0.0, 0.4299], ["C", 0.6667, 0.1667, 0.4299], ["C", 0.8333, 0.5, 0.4299], ["C", 0.0, 0.8333, 0.4299], ["C", 0.0, 0.3333, 0.4299], ["Si", 0.1667, 0.6667, 0.3926], ["Si", 0.3333, 0.0, 0.3926], ["Si", 0.1667, 0.1667, 0.3926], ["Si", 0.3333, 0.5, 0.3926], ["Si", 0.5, 0.8333, 0.3926], ["Si", 0.5, 0.3333, 0.3926], ["Si", 0.6667, 0.6667, 0.3926], ["Si", 0.8333, 0.0, 0.3926], ["Si", 0.6667, 0.1667, 0.3926], ["Si", 0.8333, 0.5, 0.3926], ["Si", 0.0, 0.8333, 0.3926], ["Si", 0.0, 0.3333, 0.3926], ["C", 1.0, 0.5, 0.3802], ["C", 0.1667, 0.8333, 0.3802], ["C", 0.0, 0.0, 0.3802], ["C", 0.1667, 0.3333, 0.3802], ["C", 0.3333, 0.6667, 0.3802], ["C", 0.3333, 0.1667, 0.3802], ["C", 0.5, 0.5, 0.3802], ["C", 0.6667, 0.8333, 0.3802], ["C", 0.5, 1.0, 0.3802], ["C", 0.6667, 0.3333, 0.3802], ["C", 0.8333, 0.6667, 0.3802], ["C", 0.8333, 0.1667, 0.3802], ["Si", 1.0, 0.5, 0.3428], ["Si", 0.1667, 0.8333, 0.3428], ["Si", 0.0, 0.0, 0.3428], ["Si", 0.1667, 0.3333, 0.3428], ["Si", 0.3333, 0.6667, 0.3428], ["Si", 0.3333, 0.1667, 0.3428], ["Si", 0.5, 0.5, 0.3428], ["Si", 0.6667, 0.8333, 0.3428], ["Si", 0.5, 1.0, 0.3428], ["Si", 0.6667, 0.3333, 0.3428], ["Si", 0.8333, 0.6667, 0.3428], ["Si", 0.8333, 0.1667, 0.3428], ["C", 0.1667, 0.6667, 0.3303], ["C", 0.3333, 0.0, 0.3303], ["C", 0.1667, 0.1667, 0.3303], ["C", 0.3333, 0.5, 0.3303], ["C", 0.5, 0.8333, 0.3303], ["C", 0.5, 0.3333, 0.3303], ["C", 0.6667, 0.6667, 0.3303], ["C", 0.8333, 0.0, 0.3303], ["C", 0.6667, 0.1667, 0.3303], ["C", 0.8333, 0.5, 0.3303], ["C", 0.0, 0.8333, 0.3303], ["C", 0.0, 0.3333, 0.3303], ["H", 0.1667, 0.6667, 0.3092], ["H", 0.3333, 0.0, 0.3092], ["H", 0.1667, 0.1667, 0.3092], ["H", 0.3333, 0.5, 0.3092], ["H", 0.5, 0.8333, 0.3092], ["H", 0.5, 0.3333, 0.3092], ["H", 0.6667, 0.6667, 0.3092], ["H", 0.8333, 0.0, 0.3092], ["H", 0.6667, 0.1667, 0.3092], ["H", 0.8333, 0.5, 0.3092], ["H", 0.0, 0.8333, 0.3092], ["H", 0.0, 0.3333, 0.3092], ["Si", 0.9996, 0.501, 0.9993], ["Si", 0.1676, 0.8349, 0.0109], ["Si", 0.9997, 0.005, 0.9992], ["Si", 0.1663, 0.3341, 0.0009], ["Si", 0.3344, 0.6726, 0.9981], ["Si", 0.3283, 0.1654, 0.9992], ["Si", 0.5001, 0.5016, 0.9967], ["Si", 0.6666, 0.8356, 0.9994], ["Si", 0.5021, 0.0015, 0.0002], ["Si", 0.6663, 0.3343, 0.9974], ["Si", 0.8341, 0.6649, 0.9989], ["Si", 0.8325, 0.1677, 0.001], ["C", 0.1664, 0.6665, 0.0132], ["C", 0.3365, 0.0026, 0.013], ["C", 0.1652, 0.1667, 0.013], ["C", 0.334, 0.5037, 0.0111], ["C", 0.5004, 0.8349, 0.0124], ["C", 0.4984, 0.3336, 0.0107], ["C", 0.6673, 0.668, 0.011], ["C", 0.8331, 0.0007, 0.0127], ["C", 0.6666, 0.1687, 0.0122], ["C", 0.8326, 0.4994, 0.012], ["C", 0.9999, 0.8371, 0.0122], ["C", 0.9989, 0.3345, 0.0126], ["Si", 0.1667, 0.6649, 0.0508], ["Si", 0.3357, 0.002, 0.0509], ["Si", 0.1665, 0.1673, 0.0499], ["Si", 0.3345, 0.501, 0.0489], ["Si", 0.5006, 0.8332, 0.0496], ["Si", 0.5, 0.3343, 0.0486], ["Si", 0.6659, 0.666, 0.0489], ["Si", 0.8332, 0.0003, 0.0498], ["Si", 0.6671, 0.1675, 0.0496], ["Si", 0.832, 0.4989, 0.0492], ["Si", 0.9982, 0.834, 0.0506], ["Si", 0.9992, 0.3332, 0.0498], ["C", 0.1667, 0.5, 0.0621], ["C", 0.3333, 0.8333, 0.0621], ["C", 0.1667, 1.0, 0.0621], ["C", 0.3333, 0.3333, 0.0621], ["C", 0.5, 0.6667, 0.0621], ["C", 0.5, 0.1667, 0.0621], ["C", 0.6667, 0.5, 0.0621], ["C", 0.8333, 0.8333, 0.0621], ["C", 0.6667, 1.0, 0.0621], ["C", 0.8333, 0.3333, 0.0621], ["C", 0.0, 0.6667, 0.0621], ["C", 0.0, 0.1667, 0.0621], ["Si", 0.1667, 0.5, 0.0996], ["Si", 0.3333, 0.8333, 0.0996], ["Si", 0.1667, 1.0, 0.0996], ["Si", 0.3333, 0.3333, 0.0996], ["Si", 0.5, 0.6667, 0.0996], ["Si", 0.5, 0.1667, 0.0996], ["Si", 0.6667, 0.5, 0.0996], ["Si", 0.8333, 0.8333, 0.0996], ["Si", 0.6667, 1.0, 0.0996], ["Si", 0.8333, 0.3333, 0.0996], ["Si", 0.0, 0.6667, 0.0996], ["Si", 0.0, 0.1667, 0.0996], ["C", 0.1667, 0.6667, 0.1121], ["C", 0.3333, 0.0, 0.1121], ["C", 0.1667, 0.1667, 0.1121], ["C", 0.3333, 0.5, 0.1121], ["C", 0.5, 0.8333, 0.1121], ["C", 0.5, 0.3333, 0.1121], ["C", 0.6667, 0.6667, 0.1121], ["C", 0.8333, 0.0, 0.1121], ["C", 0.6667, 0.1667, 0.1121], ["C", 0.8333, 0.5, 0.1121], ["C", 0.0, 0.8333, 0.1121], ["C", 0.0, 0.3333, 0.1121], ["Si", 0.1667, 0.6667, 0.1494], ["Si", 0.3333, 0.0, 0.1494], ["Si", 0.1667, 0.1667, 0.1494], ["Si", 0.3333, 0.5, 0.1494], ["Si", 0.5, 0.8333, 0.1494], ["Si", 0.5, 0.3333, 0.1494], ["Si", 0.6667, 0.6667, 0.1494], ["Si", 0.8333, 0.0, 0.1494], ["Si", 0.6667, 0.1667, 0.1494], ["Si", 0.8333, 0.5, 0.1494], ["Si", 0.0, 0.8333, 0.1494], ["Si", 0.0, 0.3333, 0.1494], ["C", 1.0, 0.5, 0.1617], ["C", 0.1667, 0.8333, 0.1617], ["C", 0.0, 0.0, 0.1617], ["C", 0.1667, 0.3333, 0.1617], ["C", 0.3333, 0.6667, 0.1617], ["C", 0.3333, 0.1667, 0.1617], ["C", 0.5, 0.5, 0.1617], ["C", 0.6667, 0.8333, 0.1617], ["C", 0.5, 1.0, 0.1617], ["C", 0.6667, 0.3333, 0.1617], ["C", 0.8333, 0.6667, 0.1617], ["C", 0.8333, 0.1667, 0.1617], ["Si", 1.0, 0.5, 0.1992], ["Si", 0.1667, 0.8333, 0.1992], ["Si", 0.0, 0.0, 0.1992], ["Si", 0.1667, 0.3333, 0.1992], ["Si", 0.3333, 0.6667, 0.1992], ["Si", 0.3333, 0.1667, 0.1992], ["Si", 0.5, 0.5, 0.1992], ["Si", 0.6667, 0.8333, 0.1992], ["Si", 0.5, 1.0, 0.1992], ["Si", 0.6667, 0.3333, 0.1992], ["Si", 0.8333, 0.6667, 0.1992], ["Si", 0.8333, 0.1667, 0.1992], ["C", 0.1667, 0.6667, 0.2117], ["C", 0.3333, 0.0, 0.2117], ["C", 0.1667, 0.1667, 0.2117], ["C", 0.3333, 0.5, 0.2117], ["C", 0.5, 0.8333, 0.2117], ["C", 0.5, 0.3333, 0.2117], ["C", 0.6667, 0.6667, 0.2117], ["C", 0.8333, 0.0, 0.2117], ["C", 0.6667, 0.1667, 0.2117], ["C", 0.8333, 0.5, 0.2117], ["C", 0.0, 0.8333, 0.2117], ["C", 0.0, 0.3333, 0.2117], ["H", 0.1667, 0.6667, 0.2328], ["H", 0.3333, 0.0, 0.2328], ["H", 0.1667, 0.1667, 0.2328], ["H", 0.3333, 0.5, 0.2328], ["H", 0.5, 0.8333, 0.2328], ["H", 0.5, 0.3333, 0.2328], ["H", 0.6667, 0.6667, 0.2328], ["H", 0.8333, 0.0, 0.2328], ["H", 0.6667, 0.1667, 0.2328], ["H", 0.8333, 0.5, 0.2328], ["H", 0.0, 0.8333, 0.2328], ["H", 0.0, 0.3333, 0.2328], ["Ba", 0.4502, 0.8989, 0.8079], ["O", 0.8578, 0.6782, 0.9678], ["Al", 0.6587, 0.0038, 0.9524], ["O", 0.6546, 0.025, 0.9188], ["O", 0.9896, 0.4968, 0.5739], ["O", 0.615, 0.9087, 0.8507], ["Al", 0.5418, 0.3667, 0.7374], ["O", 0.4576, 0.6241, 0.6212], ["O", 0.168, 0.7876, 0.8623], ["O", 0.3704, 0.2398, 0.6413], ["O", 0.0808, 0.643, 0.7328], ["O", 0.3385, 0.6712, 0.574], ["O", 0.0705, 0.663, 0.7879], ["O", 0.8316, 0.1548, 0.9673], ["O", 0.2975, 0.8979, 0.7622], ["Ba", 0.6936, 0.0107, 0.6111], ["Ba", 0.2036, 0.2045, 0.751], ["O", 0.7732, 0.6082, 0.8197], ["O", 0.0251, 0.8637, 0.6983], ["O", 0.6835, 0.3386, 0.5749], ["Ba", 0.7168, 0.0054, 0.6931], ["O", 0.3054, 0.1317, 0.9682], ["O", 0.3375, 0.1822, 0.5761], ["O", 0.9931, 0.014, 0.9668], ["O", 0.4264, 0.8634, 0.6398], ["Ba", 0.2246, 0.5475, 0.7724], ["O", 0.4558, 0.4309, 0.7586], ["Al", 0.1105, 0.7711, 0.7584], ["O", 0.5053, 0.7389, 0.7846], ["O", 0.6839, 0.8492, 0.6525], ["Al", 0.4937, 0.7455, 0.6485], ["O", 0.0125, 0.869, 0.7561], ["Ba", 0.1495, 0.2039, 0.6069], ["O", 0.2136, 0.4149, 0.7231], ["O", 0.0181, 0.5133, 0.9679], ["O", 0.2359, 0.9455, 0.9095], ["Ba", 0.2314, 0.76, 0.6907], ["Ba", 0.2488, 0.385, 0.6734], ["Ba", 0.7983, 0.0409, 0.7697], ["O", 0.8437, 0.3426, 0.6216], ["O", 0.5106, 0.0052, 0.5757], ["Ba", 0.7289, 0.7105, 0.9306], ["O", 0.9952, 0.9817, 0.5754], ["O", 0.7637, 0.2688, 0.678], ["O", 0.6427, 0.8128, 0.5755], ["O", 0.9789, 0.301, 0.7735], ["O", 0.9438, 0.8664, 0.8782], ["O", 0.5103, 0.6524, 0.8986], ["Al", 0.4574, 0.029, 0.746], ["O", 0.0556, 0.4955, 0.6643], ["O", 0.8419, 0.1896, 0.5743], ["Ba", 0.6434, 0.6856, 0.8543], ["O", 0.1497, 0.3158, 0.969], ["Ba", 0.3094, 0.5067, 0.9338], ["Ba", 0.8204, 0.5792, 0.7022], ["O", 0.4849, 0.9585, 0.7159], ["Ba", 0.0286, 0.8014, 0.8253], ["Al", 0.8412, 0.3434, 0.5874], ["O", 0.6678, 0.8564, 0.9669], ["Al", 0.9962, 0.8249, 0.588], ["Ba", 0.3438, 0.0116, 0.6105], ["Al", 0.0027, 0.1724, 0.9526], ["Ba", 0.4806, 0.6377, 0.7232], ["Al", 0.9063, 0.3267, 0.6541], ["O", 0.9645, 0.1946, 0.6522], ["Ba", 0.8192, 0.4128, 0.7898], ["O", 0.5014, 0.5087, 0.9647], ["O", 0.1525, 0.8268, 0.5744], ["Al", 0.9418, 0.8969, 0.7257], ["O", 0.5389, 0.4237, 0.7041], ["O", 0.5114, 0.0083, 0.9678], ["Ba", 0.8729, 0.4069, 0.9301], ["O", 0.0066, 0.2287, 0.9208], ["O", 0.3252, 0.6884, 0.9668], ["O", 0.4972, 0.5129, 0.5738], ["Ba", 0.1568, 0.6239, 0.6134], ["O", 0.4027, 0.6543, 0.677], ["Ba", 0.4269, 0.8425, 0.8865], ["Ba", 0.956, 0.9378, 0.657], ["Ba", 0.8598, 0.0535, 0.8837], ["Ba", 0.5827, 0.4307, 0.6131], ["Ba", 0.133, 0.8056, 0.9512], ["Ba", 0.6857, 0.653, 0.7769], ["O", 0.8408, 0.6744, 0.5751], ["O", 0.1683, 0.3615, 0.574], ["O", 0.6704, 0.3284, 0.9655], ["Ba", 0.9633, 0.3618, 0.7223], ["O", 0.0447, 0.8439, 0.6211], ["O", 0.4335, 0.176, 0.7355], ["Al", 0.4821, 0.657, 0.5874], ["O", 0.7259, 0.4428, 0.746], ["O", 0.7547, 0.7714, 0.7246], ["Al", 0.0808, 0.8203, 0.8895], ["O", 0.5981, 0.0878, 0.7703], ["Ba", 0.454, 0.1675, 0.9317], ["O", 0.9485, 0.0682, 0.7255], ["O", 0.9802, 0.672, 0.9123], ["Ba", 0.4893, 0.1857, 0.6825]]}, "structure_after_r2scan": {"lattice_angstrom": [[9.228, 5.328, 0.0], [-9.228, 5.328, 0.0], [0.0, 0.0, 50.564]], "sites_fractional": [["Si", 0.9985, 0.4992, 0.5413], ["Si", 0.1667, 0.8322, 0.5415], ["Si", 0.9991, 0.9969, 0.5423], ["Si", 0.1669, 0.3395, 0.5428], ["Si", 0.3334, 0.6674, 0.5411], ["Si", 0.3341, 0.1683, 0.5442], ["Si", 0.4987, 0.499, 0.5407], ["Si", 0.6632, 0.8297, 0.5422], ["Si", 0.5027, 0.0001, 0.5438], ["Si", 0.6673, 0.332, 0.5418], ["Si", 0.8311, 0.664, 0.542], ["Si", 0.8349, 0.1683, 0.5415], ["C", 0.1659, 0.6656, 0.5297], ["C", 0.3345, 0.0008, 0.5309], ["C", 0.1658, 0.1676, 0.5312], ["C", 0.3336, 0.501, 0.5288], ["C", 0.5002, 0.8341, 0.5295], ["C", 0.5003, 0.3324, 0.5302], ["C", 0.6667, 0.6661, 0.5294], ["C", 0.8321, 0.9984, 0.5309], ["C", 0.6669, 0.166, 0.5296], ["C", 0.8322, 0.4995, 0.5293], ["C", 0.9992, 0.8317, 0.5293], ["C", 0.9998, 0.3341, 0.529], ["Si", 0.1665, 0.6662, 0.4921], ["Si", 0.3338, 0.0004, 0.493], ["Si", 0.1666, 0.1667, 0.493], ["Si", 0.3332, 0.5, 0.492], ["Si", 0.5002, 0.8337, 0.4923], ["Si", 0.4999, 0.3327, 0.4925], ["Si", 0.6668, 0.6667, 0.4921], ["Si", 0.8329, 0.9996, 0.4926], ["Si", 0.6664, 0.1663, 0.4924], ["Si", 0.8329, 0.4998, 0.4921], ["Si", 0.9999, 0.8331, 0.4922], ["Si", 1.0, 0.3335, 0.4921], ["C", 0.1667, 0.5, 0.4798], ["C", 0.3333, 0.8333, 0.4798], ["C", 0.1667, 1.0, 0.4798], ["C", 0.3333, 0.3333, 0.4798], ["C", 0.5, 0.6667, 0.4798], ["C", 0.5, 0.1667, 0.4798], ["C", 0.6667, 0.5, 0.4798], ["C", 0.8333, 0.8333, 0.4798], ["C", 0.6667, 1.0, 0.4798], ["C", 0.8333, 0.3333, 0.4798], ["C", 0.0, 0.6667, 0.4798], ["C", 0.0, 0.1667, 0.4798], ["Si", 0.1667, 0.5, 0.4424], ["Si", 0.3333, 0.8333, 0.4424], ["Si", 0.1667, 1.0, 0.4424], ["Si", 0.3333, 0.3333, 0.4424], ["Si", 0.5, 0.6667, 0.4424], ["Si", 0.5, 0.1667, 0.4424], ["Si", 0.6667, 0.5, 0.4424], ["Si", 0.8333, 0.8333, 0.4424], ["Si", 0.6667, 1.0, 0.4424], ["Si", 0.8333, 0.3333, 0.4424], ["Si", 0.0, 0.6667, 0.4424], ["Si", 0.0, 0.1667, 0.4424], ["C", 0.1667, 0.6667, 0.4299], ["C", 0.3333, 0.0, 0.4299], ["C", 0.1667, 0.1667, 0.4299], ["C", 0.3333, 0.5, 0.4299], ["C", 0.5, 0.8333, 0.4299], ["C", 0.5, 0.3333, 0.4299], ["C", 0.6667, 0.6667, 0.4299], ["C", 0.8333, 0.0, 0.4299], ["C", 0.6667, 0.1667, 0.4299], ["C", 0.8333, 0.5, 0.4299], ["C", 0.0, 0.8333, 0.4299], ["C", 0.0, 0.3333, 0.4299], ["Si", 0.1667, 0.6667, 0.3926], ["Si", 0.3333, 0.0, 0.3926], ["Si", 0.1667, 0.1667, 0.3926], ["Si", 0.3333, 0.5, 0.3926], ["Si", 0.5, 0.8333, 0.3926], ["Si", 0.5, 0.3333, 0.3926], ["Si", 0.6667, 0.6667, 0.3926], ["Si", 0.8333, 0.0, 0.3926], ["Si", 0.6667, 0.1667, 0.3926], ["Si", 0.8333, 0.5, 0.3926], ["Si", 0.0, 0.8333, 0.3926], ["Si", 0.0, 0.3333, 0.3926], ["C", 1.0, 0.5, 0.3802], ["C", 0.1667, 0.8333, 0.3802], ["C", 0.0, 0.0, 0.3802], ["C", 0.1667, 0.3333, 0.3802], ["C", 0.3333, 0.6667, 0.3802], ["C", 0.3333, 0.1667, 0.3802], ["C", 0.5, 0.5, 0.3802], ["C", 0.6667, 0.8333, 0.3802], ["C", 0.5, 1.0, 0.3802], ["C", 0.6667, 0.3333, 0.3802], ["C", 0.8333, 0.6667, 0.3802], ["C", 0.8333, 0.1667, 0.3802], ["Si", 1.0, 0.5, 0.3428], ["Si", 0.1667, 0.8333, 0.3428], ["Si", 0.0, 0.0, 0.3428], ["Si", 0.1667, 0.3333, 0.3428], ["Si", 0.3333, 0.6667, 0.3428], ["Si", 0.3333, 0.1667, 0.3428], ["Si", 0.5, 0.5, 0.3428], ["Si", 0.6667, 0.8333, 0.3428], ["Si", 0.5, 1.0, 0.3428], ["Si", 0.6667, 0.3333, 0.3428], ["Si", 0.8333, 0.6667, 0.3428], ["Si", 0.8333, 0.1667, 0.3428], ["C", 0.1667, 0.6667, 0.3303], ["C", 0.3333, 0.0, 0.3303], ["C", 0.1667, 0.1667, 0.3303], ["C", 0.3333, 0.5, 0.3303], ["C", 0.5, 0.8333, 0.3303], ["C", 0.5, 0.3333, 0.3303], ["C", 0.6667, 0.6667, 0.3303], ["C", 0.8333, 0.0, 0.3303], ["C", 0.6667, 0.1667, 0.3303], ["C", 0.8333, 0.5, 0.3303], ["C", 0.0, 0.8333, 0.3303], ["C", 0.0, 0.3333, 0.3303], ["H", 0.1667, 0.6667, 0.3092], ["H", 0.3333, 0.0, 0.3092], ["H", 0.1667, 0.1667, 0.3092], ["H", 0.3333, 0.5, 0.3092], ["H", 0.5, 0.8333, 0.3092], ["H", 0.5, 0.3333, 0.3092], ["H", 0.6667, 0.6667, 0.3092], ["H", 0.8333, 0.0, 0.3092], ["H", 0.6667, 0.1667, 0.3092], ["H", 0.8333, 0.5, 0.3092], ["H", 0.0, 0.8333, 0.3092], ["H", 0.0, 0.3333, 0.3092], ["Si", 0.9991, 0.4984, 0.9992], ["Si", 0.1679, 0.8343, 0.0096], ["Si", 0.9998, 0.0028, 0.9995], ["Si", 0.1659, 0.3321, 0.0009], ["Si", 0.3342, 0.6706, 0.9982], ["Si", 0.3283, 0.1637, 0.999], ["Si", 0.4984, 0.4991, 0.9969], ["Si", 0.6665, 0.8342, 0.9998], ["Si", 0.5026, 0.0001, 0.0001], ["Si", 0.6666, 0.3334, 0.9971], ["Si", 0.8364, 0.6641, 0.9987], ["Si", 0.8331, 0.1662, 0.0011], ["C", 0.1662, 0.6656, 0.0129], ["C", 0.3367, 0.0012, 0.0128], ["C", 0.1657, 0.1656, 0.0129], ["C", 0.3334, 0.5019, 0.0111], ["C", 0.5001, 0.8332, 0.0124], ["C", 0.4986, 0.3322, 0.0105], ["C", 0.6677, 0.6664, 0.0106], ["C", 0.8331, 0.9994, 0.0127], ["C", 0.6671, 0.1678, 0.012], ["C", 0.8325, 0.4979, 0.0118], ["C", 0.9999, 0.8356, 0.0123], ["C", 0.9991, 0.3329, 0.0126], ["Si", 0.1665, 0.6651, 0.0506], ["Si", 0.3354, 0.0013, 0.0507], ["Si", 0.1666, 0.1669, 0.0498], ["Si", 0.3342, 0.5006, 0.0489], ["Si", 0.5003, 0.8329, 0.0495], ["Si", 0.4998, 0.3339, 0.0485], ["Si", 0.6661, 0.6657, 0.0487], ["Si", 0.8333, 0.0001, 0.0498], ["Si", 0.6672, 0.1672, 0.0494], ["Si", 0.832, 0.4985, 0.0491], ["Si", 0.9986, 0.8338, 0.0505], ["Si", 0.999, 0.3329, 0.0498], ["C", 0.1667, 0.5, 0.0621], ["C", 0.3333, 0.8333, 0.0621], ["C", 0.1667, 1.0, 0.0621], ["C", 0.3333, 0.3333, 0.0621], ["C", 0.5, 0.6667, 0.0621], ["C", 0.5, 0.1667, 0.0621], ["C", 0.6667, 0.5, 0.0621], ["C", 0.8333, 0.8333, 0.0621], ["C", 0.6667, 1.0, 0.0621], ["C", 0.8333, 0.3333, 0.0621], ["C", 0.0, 0.6667, 0.0621], ["C", 0.0, 0.1667, 0.0621], ["Si", 0.1667, 0.5, 0.0996], ["Si", 0.3333, 0.8333, 0.0996], ["Si", 0.1667, 1.0, 0.0996], ["Si", 0.3333, 0.3333, 0.0996], ["Si", 0.5, 0.6667, 0.0996], ["Si", 0.5, 0.1667, 0.0996], ["Si", 0.6667, 0.5, 0.0996], ["Si", 0.8333, 0.8333, 0.0996], ["Si", 0.6667, 1.0, 0.0996], ["Si", 0.8333, 0.3333, 0.0996], ["Si", 0.0, 0.6667, 0.0996], ["Si", 0.0, 0.1667, 0.0996], ["C", 0.1667, 0.6667, 0.1121], ["C", 0.3333, 0.0, 0.1121], ["C", 0.1667, 0.1667, 0.1121], ["C", 0.3333, 0.5, 0.1121], ["C", 0.5, 0.8333, 0.1121], ["C", 0.5, 0.3333, 0.1121], ["C", 0.6667, 0.6667, 0.1121], ["C", 0.8333, 0.0, 0.1121], ["C", 0.6667, 0.1667, 0.1121], ["C", 0.8333, 0.5, 0.1121], ["C", 0.0, 0.8333, 0.1121], ["C", 0.0, 0.3333, 0.1121], ["Si", 0.1667, 0.6667, 0.1494], ["Si", 0.3333, 0.0, 0.1494], ["Si", 0.1667, 0.1667, 0.1494], ["Si", 0.3333, 0.5, 0.1494], ["Si", 0.5, 0.8333, 0.1494], ["Si", 0.5, 0.3333, 0.1494], ["Si", 0.6667, 0.6667, 0.1494], ["Si", 0.8333, 0.0, 0.1494], ["Si", 0.6667, 0.1667, 0.1494], ["Si", 0.8333, 0.5, 0.1494], ["Si", 0.0, 0.8333, 0.1494], ["Si", 0.0, 0.3333, 0.1494], ["C", 1.0, 0.5, 0.1617], ["C", 0.1667, 0.8333, 0.1617], ["C", 0.0, 0.0, 0.1617], ["C", 0.1667, 0.3333, 0.1617], ["C", 0.3333, 0.6667, 0.1617], ["C", 0.3333, 0.1667, 0.1617], ["C", 0.5, 0.5, 0.1617], ["C", 0.6667, 0.8333, 0.1617], ["C", 0.5, 1.0, 0.1617], ["C", 0.6667, 0.3333, 0.1617], ["C", 0.8333, 0.6667, 0.1617], ["C", 0.8333, 0.1667, 0.1617], ["Si", 1.0, 0.5, 0.1992], ["Si", 0.1667, 0.8333, 0.1992], ["Si", 0.0, 0.0, 0.1992], ["Si", 0.1667, 0.3333, 0.1992], ["Si", 0.3333, 0.6667, 0.1992], ["Si", 0.3333, 0.1667, 0.1992], ["Si", 0.5, 0.5, 0.1992], ["Si", 0.6667, 0.8333, 0.1992], ["Si", 0.5, 1.0, 0.1992], ["Si", 0.6667, 0.3333, 0.1992], ["Si", 0.8333, 0.6667, 0.1992], ["Si", 0.8333, 0.1667, 0.1992], ["C", 0.1667, 0.6667, 0.2117], ["C", 0.3333, 0.0, 0.2117], ["C", 0.1667, 0.1667, 0.2117], ["C", 0.3333, 0.5, 0.2117], ["C", 0.5, 0.8333, 0.2117], ["C", 0.5, 0.3333, 0.2117], ["C", 0.6667, 0.6667, 0.2117], ["C", 0.8333, 0.0, 0.2117], ["C", 0.6667, 0.1667, 0.2117], ["C", 0.8333, 0.5, 0.2117], ["C", 0.0, 0.8333, 0.2117], ["C", 0.0, 0.3333, 0.2117], ["H", 0.1667, 0.6667, 0.2328], ["H", 0.3333, 0.0, 0.2328], ["H", 0.1667, 0.1667, 0.2328], ["H", 0.3333, 0.5, 0.2328], ["H", 0.5, 0.8333, 0.2328], ["H", 0.5, 0.3333, 0.2328], ["H", 0.6667, 0.6667, 0.2328], ["H", 0.8333, 0.0, 0.2328], ["H", 0.6667, 0.1667, 0.2328], ["H", 0.8333, 0.5, 0.2328], ["H", 0.0, 0.8333, 0.2328], ["H", 0.0, 0.3333, 0.2328], ["Ba", 0.4665, 0.876, 0.8099], ["O", 0.8638, 0.6769, 0.9674], ["Al", 0.6615, 0.0018, 0.9526], ["O", 0.6636, 0.018, 0.9189], ["O", 0.985, 0.4895, 0.5741], ["O", 0.651, 0.9093, 0.8507], ["Al", 0.5655, 0.3323, 0.7387], ["O", 0.4593, 0.6186, 0.6204], ["O", 0.2032, 0.7851, 0.8597], ["O", 0.3671, 0.2203, 0.6418], ["O", 0.0953, 0.6125, 0.7336], ["O", 0.3412, 0.6694, 0.5737], ["O", 0.085, 0.6328, 0.789], ["O", 0.8333, 0.1526, 0.9671], ["O", 0.3128, 0.8647, 0.7633], ["Ba", 0.6993, 0.0019, 0.6113], ["Ba", 0.2231, 0.1688, 0.748], ["O", 0.7841, 0.5783, 0.82], ["O", 0.0351, 0.8447, 0.6996], ["O", 0.6833, 0.3337, 0.5747], ["Ba", 0.7197, 0.9781, 0.6957], ["O", 0.306, 0.1297, 0.9679], ["O", 0.3405, 0.1783, 0.5764], ["O", 0.9924, 0.0096, 0.9669], ["O", 0.4303, 0.8542, 0.6416], ["Ba", 0.2485, 0.5231, 0.7743], ["O", 0.471, 0.395, 0.7585], ["Al", 0.1247, 0.7392, 0.7595], ["O", 0.5049, 0.6845, 0.7951], ["O", 0.6875, 0.8351, 0.6534], ["Al", 0.4974, 0.7338, 0.6486], ["O", 0.0263, 0.8374, 0.7574], ["Ba", 0.1452, 0.1912, 0.6055], ["O", 0.2229, 0.3704, 0.7208], ["O", 0.0174, 0.5069, 0.9677], ["O", 0.258, 0.9338, 0.9081], ["Ba", 0.2412, 0.7357, 0.6905], ["Ba", 0.2427, 0.3592, 0.67], ["Ba", 0.8312, 0.0177, 0.7762], ["O", 0.8358, 0.3241, 0.6221], ["O", 0.513, 0.0014, 0.5758], ["Ba", 0.7024, 0.687, 0.9343], ["O", 0.9933, 0.9746, 0.5752], ["O", 0.775, 0.2439, 0.6794], ["O", 0.6445, 0.8099, 0.575], ["O", 0.0051, 0.2776, 0.7764], ["O", 0.9733, 0.8503, 0.8753], ["O", 0.5106, 0.6357, 0.897], ["Al", 0.4711, 0.9898, 0.7459], ["O", 0.0597, 0.4769, 0.6627], ["O", 0.8414, 0.1833, 0.5742], ["Ba", 0.6435, 0.6661, 0.852], ["O", 0.1483, 0.3132, 0.9689], ["Ba", 0.2956, 0.4983, 0.9334], ["Ba", 0.8463, 0.5513, 0.7038], ["O", 0.4842, 0.9183, 0.715], ["Ba", 0.0389, 0.7799, 0.8255], ["Al", 0.8375, 0.3343, 0.5877], ["O", 0.6669, 0.8536, 0.9672], ["Al", 0.9937, 0.8167, 0.5876], ["Ba", 0.3415, 0.9969, 0.61], ["Al", 0.0042, 0.1667, 0.953], ["Ba", 0.4915, 0.5858, 0.7193], ["Al", 0.9083, 0.3073, 0.6538], ["O", 0.9696, 0.1787, 0.6496], ["Ba", 0.8423, 0.392, 0.7931], ["O", 0.4958, 0.5044, 0.9647], ["O", 0.1507, 0.8209, 0.5741], ["Al", 0.9469, 0.8638, 0.7278], ["O", 0.5667, 0.393, 0.7055], ["O", 0.5135, 0.0065, 0.9675], ["Ba", 0.875, 0.3918, 0.9299], ["O", 0.0135, 0.2193, 0.9206], ["O", 0.3258, 0.6847, 0.9666], ["O", 0.4969, 0.5095, 0.5732], ["Ba", 0.1589, 0.6057, 0.6124], ["O", 0.4063, 0.628, 0.6759], ["Ba", 0.4449, 0.8397, 0.8867], ["Ba", 0.9605, 0.9217, 0.658], ["Ba", 0.875, 0.0273, 0.8851], ["Ba", 0.5709, 0.4138, 0.6114], ["Ba", 0.138, 0.7891, 0.95], ["Ba", 0.6891, 0.6176, 0.7774], ["O", 0.8379, 0.6692, 0.5747], ["O", 0.1682, 0.3602, 0.5744], ["O", 0.6707, 0.3282, 0.9651], ["Ba", 0.9749, 0.3259, 0.7256], ["O", 0.0407, 0.8347, 0.6207], ["O", 0.4554, 0.1425, 0.7361], ["Al", 0.4851, 0.6543, 0.5868], ["O", 0.747, 0.409, 0.7487], ["O", 0.7632, 0.7299, 0.7266], ["Al", 0.1091, 0.8059, 0.8876], ["O", 0.6178, 0.0377, 0.7684], ["Ba", 0.4549, 0.1624, 0.9321], ["O", 0.9463, 0.0315, 0.7298], ["O", 0.0202, 0.6492, 0.909], ["Ba", 0.4995, 0.1604, 0.6815]]}, "definitions": "The barrier for holes is the channel's valence edge less the insulator's, and that for electrons is the insulator's conduction edge less the channel's. By our own rule, the glass's valence edge passes over one filled level for every 20 anions, which in oxides usually puts it 0.2 to 0.7 eV under the highest, and with nitrogen can put it further. Its conduction edge passes over up to as many empty levels that are spread over fewer than ten atoms.", "run_times": ["r²SCAN and HSE06 on the channel's crystal (8 atoms): 8 s on 16 vCPUs (Intel Xeon).", "melt, quench and vibrations of the glass with PET-MAD, 6 runs (99 atoms): 1,815 to 1,906 s each on 4 vCPUs (AMD EPYC).", "r²SCAN relaxation of the glass in the DFT code, 6 runs (99 atoms): 139 to 745 s each on 16 vCPUs (AMD EPYC, Intel Xeon).", "levels of the glass in the DFT code, once with HSE06 and twice with dielectric-dependent PBE0, 6 runs (99 atoms): 243 to 497 s each on 16 vCPUs (AMD EPYC, Intel Xeon).", "melt and quench of the insulator on the channel with PET-MAD, 10 runs (266 atoms): 918 to 1,415 s each on 16 vCPUs (AMD EPYC).", "r²SCAN relaxation of the stack in the DFT code, 10 runs (362 atoms): 272 to 415 s each on 16 vCPUs (AMD EPYC)."]}